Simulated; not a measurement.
{"formula": "Ag2In2SnS6", "space_group": "C2/m", "property": "effective masses", "method": {"name": "r²SCAN without spin–orbit coupling or phonons, as the bare bands' conductivity masses, averaged over each edge's carriers at 300 K", "program": "The DFT code and BoltzTraP2 26.3.1", "known_error": "In our tests against HSE06 with spin–orbit coupling, r²SCAN's mean masses were 8% off for the electrons of 12 semiconductors and 13% off for the holes of nine, which were mostly too light."}, "notes": ["A carrier's mass is the harmonic mean over directions.", "The distance to the next band is the least at one k-point, among the states within 0.1 eV of the edge.", "Coordinates of k are in the reciprocal axes of the conventional cell.", "The remaining notes are on the crystal's structure and ground state.", "r²SCAN puts Cu's and Ag's filled d levels too high, so such a compound's gap is typically 0.6 to 1.1 eV too narrow, and can close."], "structure": {"cell": {"a": 6.552, "b": 11.234, "c": 6.739, "beta": 103.41}, "sites": [["Ag", "4g", 0, 0.1507, 0], ["In", "4h", 0, 0.3324, 0.5], ["Sn", "2c", 0, 0, 0.5], ["S", "4i", 0.2732, 0, 0.2817], ["S", "8j", 0.2089, 0.1655, 0.7274]], "relaxed_in": "r²SCAN", "starting_structure": "a calculated one from the Alexandria database"}, "values": {"electron_mass_mₑ": 0.66, "electron_masses_by_direction_mₑ": {"along b": 0.47, "at 4° from a": 0.59, "at 4° from the normal to the ab plane": 1.4}, "electron_density_of_states_mass_mₑ": 2.0, "effective_density_of_conduction_states_at_300_K_per_cm3": 7.3e+19, "conduction_bottom_at": "near k = (0.52, 0.45, −0.43)", "distance_to_the_next_conduction_band_eV": 0.91, "hole_mass_mₑ": 0.67, "hole_masses_by_direction_mₑ": {"at 2° from c": 0.46, "along b": 0.86, "at 2° from the normal to the bc plane": 0.9}, "hole_density_of_states_mass_mₑ": 2.0, "effective_density_of_valence_states_at_300_K_per_cm3": 7e+19, "valence_top_at": "near k = (0.28, 0.54, 0.18)", "distance_to_the_next_valence_band_eV": 0.3}, "ground_state": {"method": "r²SCAN", "program": "dft", "energy_above_hull_meV_per_atom": 36, "magnetic_order": "none"}, "run_times": {"this_property": ["r²SCAN single point with band energies, 2 runs (11 atoms, 36 k-points): 8 s (bands at 2 k-points) and 18 s (bands at 72 k-points) on 4 vCPUs (AMD EPYC).", "r²SCAN single point with band energies, 5 runs (11 atoms, 36 k-points): from 7 s (bands at 80 k-points) to 22 s (bands at 320 k-points) on 16 vCPUs (AMD EPYC), summing to 72 s.", "BoltzTraP2, band interpolation and Boltzmann transport (11 atoms, 3 bands, 620 irreducible k-points): 31 s on 4 vCPUs (AMD EPYC).", "Together these used 23 vCPU-minutes."]}}